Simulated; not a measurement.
{"formula": "CoPtCrO6", "space_group": "C2/c", "property": "relaxed structure and formation energy", "method": {"name": "r²SCAN+U (U = 2.3 eV on Co and 1 eV on Cr)", "program": "our DFT code", "known_error": "On oxides and halides with a U in our tests, it missed measured formation enthalpies by 0.03 eV per atom and volumes by 1% on average. Its competing phases and elements may have used any of our builds. Put on one zero, their energies agreed within 0.13 meV per atom in nine of ten, but about one magnetic run in fifty ended in another state."}, "notes": ["A learned potential took the relaxation's first steps, and DFT finished it. No distortion of lower symmetry was looked for, except any that an order of spins or orbitals brings, so the crystal may be unstable against one.", "The values with spin–orbit coupling rest on a further run, with no atom moved and the spins started along c. All the others leave it out. In our tests on six compounds, our DFT code and VASP differed by 0.01 eV per atom on average in the coupling's effect on the formation energy.", "The hull is built from a list of measured and predicted phases of these elements, in the same method. Most of those were relaxed by a learned potential and then loosely by DFT, which in a few left the potential's cell as it was.", "The energies of the metals with a U, and of O₂, F₂ and Cl₂, each have a shift that is fitted to measured formation enthalpies.", "The states at the Fermi level are averaged over about 0.1 eV.", "A label such as O1 counts that element's sites, in the structure's order.", "The crystal's structure is within 0.1 Å of space group P-31c.", "The formation energy is relative to Co's fitted energy, fcc Pt, Cr's fitted energy and O₂'s fitted energy.", "Our list of phases has no other structure of this formula, so none was compared.", "r²SCAN+U can choose the wrong magnetic order, or give one to a crystal that really has none.", "With a U, an order of the d orbitals can distort a crystal far more than it really does."], "caution": "Some of these results are doubtful; see the notes after them.", "structure": {"cell": {"a": 4.972, "b": 8.553, "c": 8.561, "beta": 90.25}, "sites": [["Co", "4a", 0, 0, 0], ["Pt", "4e", 0, 0.332, 0.25], ["Cr", "4e", 0, 0.6683, 0.25], ["O", "8f", 0.156, 0.4945, 0.629], ["O", "8f", 0.1633, 0.1737, 0.6271], ["O", "8f", 0.1799, 0.1676, 0.1262]], "relaxed_in": "r²SCAN+U (U = 2.3 eV on Co and 1 eV on Cr)", "before_relaxation": {"source": "a calculated one from the Alexandria database", "space_group": "P-31c", "cell": {"a": 5.071, "c": 8.57}, "sites": [["Co", "2b", 0, 0, 0], ["Pt", "2c", "1/3", "2/3", 0.25], ["Cr", "2d", "2/3", "1/3", 0.25], ["O", "12i", 0.0057, 0.3507, 0.6249]]}}, "values": {"formation_energy_eV_per_atom": -1.151, "energy_above_hull_meV_per_atom": 148, "band_gap_eV": 0.0, "states_at_fermi_level_per_eV_per_atom": 0.21, "unenhanced_sommerfeld_coefficient_mJ_per_K2_per_mol_of_atoms": 0.49, "density_g_per_cm3": 7.33, "volume_Å3_per_atom": 10.11, "magnetic_order": "ferrimagnetic", "kind_of_order_is_decided_in_this_method": false, "net_moment_μB_per_formula_unit": 3.0, "formation_energy_with_spin_orbit_eV_per_atom": -1.163, "band_gap_with_spin_orbit_eV": 0.0, "states_at_fermi_level_with_spin_orbit_per_eV_per_atom": 0.21, "dimensions_of_bonding": 3, "is_polar": false, "nearest_neighbours_Å": {"Cr–O": 1.9, "Pt–O": 1.97, "Co–O": 2.0}, "neighbours": {"Co": "6 O (2 at 2.00, 2 at 2.01 and 2 at 2.04 Å) [CoO₆ octahedron, angles 86 to 94°]", "Pt": "6 O (4 at 1.97 and 2 at 1.98 Å) [PtO₆ octahedron, angles 82 to 95°]", "Cr": "6 O (4 at 1.90 and 2 at 1.91 Å) [CrO₆ octahedron, angles 86 to 93°]", "O1": "1 Cr at 1.90 Å, 1 Pt at 1.97 Å and 1 Co at 2.04 Å", "O2": "1 Cr at 1.90 Å, 1 Pt at 1.97 Å and 1 Co at 2.01 Å", "O3": "1 Cr at 1.91 Å, 1 Pt at 1.98 Å and 1 Co at 2.00 Å"}, "shortest_distances_of_other_pairs_Å": {"Pt–Cr": 2.85, "Co–Cr": 3.55, "Co–Pt": 3.56}, "lowest_mixture_of_other_formulas": [{"formula": "CoCrO4", "space_group": "Cmcm", "share_of_atoms": 0.667, "formation_energy_eV_per_atom": -1.587, "structure_is_from": "the Materials Project"}, {"formula": "PtO2", "space_group": "Pnnm", "share_of_atoms": 0.333, "formation_energy_eV_per_atom": -0.724, "structure_is_from": "the Materials Project"}], "energy_above_that_mixture_meV_per_atom": 148}, "notes_on_the_results": {"notes": ["The crystal's relaxation began in space group P-31c with 18 atoms in the primitive cell, and didn't keep that symmetry.", "Through its 6 O, Co shares corners with 6 Pt and 6 Cr. Through its 6 O, Pt shares edges with 3 Cr, and corners with 6 Co. Through its 6 O, Cr shares edges with 3 Pt, and corners with 6 Co.", "The magnetic order is undecided, since the states that were compared may fill their orbitals differently.", "Occupations of the d shells' natural orbitals, out of 1 for each spin, with U = 2.3 eV on Co and 1 eV on Cr: Co, majority 1.00 × 3, 0.99 × 2 and minority 0.97, 0.46, 0.26, 0.19, 0.10; Cr, majority 0.89, 0.87, 0.69, 0.39, 0.38 and minority 0.31 × 2, 0.14 × 2, 0.13.", "The electrons with a U may settle in several states, and this is the lowest that a search found in this cell. The orbitals with a U have less symmetry than the starting structure, and the atoms were free to follow.", "It has no gap, as the valence and conduction bands overlap, by at least 0.27 eV.", "With spin–orbit coupling it has no gap, as the valence and conduction bands, of both spins together, overlap by at least 0.23 eV. Without it there is none, as they overlap by at least 0.27 eV. The two overlaps come from different k-points, so a change in them needn't all be the coupling's.", "The crystal comes out as a metal with its U, which suits insulators: a U favours moments, and an order of charges or orbitals that would open a gap can be missed."]}, "run_times": {"relaxation_and_ground_state": ["The learned potential PET-OMat, first guess at the structure, which DFT may not use (18 atoms): 9 s on 4 vCPUs (AMD EPYC).", "Our DFT code, r²SCAN+U single point, 20 runs (18 atoms): from 14 s (75 k-points, spin-polarised) to 66 s (48 k-points, spin-polarised, light settings) on 4 vCPUs (Intel Xeon), summing to 12 min.", "Our DFT code, r²SCAN+U single point, 22 runs (spin-polarised): from 6 s (18 atoms, 144 k-points, light settings) to 82 s (36 atoms, 96 k-points, light settings) on 16 vCPUs, summing to 11 min.", "Our DFT code, r²SCAN+U search for the lowest filling of the orbitals, 2 runs (18 atoms, 18 k-points, spin-polarised, light settings): 26 s to 1.7 min each on 4 vCPUs (Intel Xeon).", "Our DFT code, r²SCAN+U relaxation, 2 runs (18 atoms, 320 k-points, spin-polarised, 6 steps): 16 s to 1.8 min each on 16 vCPUs.", "Our DFT code, r²SCAN+U single point, 6 runs (18 atoms, spin-polarised, light settings): from 27 s (48 k-points) to 1.8 min (196 k-points) on 4 vCPUs (Intel Xeon), summing to 5.7 min.", "Our DFT code, r²SCAN+U single point, 4 runs (18 atoms, spin-polarised): from 25 s (144 k-points, light settings) to 94 s (600 k-points) on 16 vCPUs (Intel Xeon), summing to 4.2 min.", "Our DFT code, r²SCAN+U relaxation (18 atoms, 320 k-points, spin-polarised, 5 steps): 55 s on 16 vCPUs (AMD EPYC).", "Our DFT code, r²SCAN+U single point with band energies, 5 runs (18 atoms, 600 k-points, spin-polarised): from 20 s (bands at 62 k-points) to 56 s (bands at 17 k-points) on 16 vCPUs, summing to 2.8 min.", "Our DFT code, r²SCAN+U single point with density of states (18 atoms, 108 k-points, 864-point k-mesh for the density of states, spin-polarised): 25 s on 16 vCPUs (Intel Xeon).", "Our DFT code, r²SCAN+U+SOC single point with density of states (18 atoms, 108 k-points, 864-point k-mesh for the density of states): 2.1 min on 16 vCPUs (Intel Xeon).", "Our DFT code, r²SCAN+U+SOC single point with band energies (18 atoms, 108 k-points, bands at 21 k-points): 22 s on 16 vCPUs (AMD EPYC).", "Together these used 7.7 vCPU-hours."]}}